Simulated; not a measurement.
{"formula": "FeC6O4Cl2·3H2O", "space_group": "C2/c", "property": "refractive index and optical absorption", "method": {"name": "r²SCAN+U+rVV10 by independent particles, moved to HSE06's gap, without excitons, local fields, phonons or spin–orbit coupling", "program": "dft", "known_error": "We have no test on magnets, and in our tests on 54 other crystals with direct gaps over 1.2 eV, it missed the refractive index measured below the gap by 3% on average."}, "notes": ["Those differ slightly, which adds to the error of any difference between the runs, and can by itself fail a check.", "In a magnet one shift for all transitions is crude, and those within an ion's own shell, which colour many such crystals, are missing. Local fields would lower the index and the absorption most for light polarised perpendicular to its chains.", "The onsets share the error of HSE06's gap. In our tests on 44 magnetic insulators of 3d metals, HSE06 missed the measured gap, mostly an edge of absorption, by 0.7 eV on average, and was usually too wide.", "Coordinates of k are in the reciprocal axes of the conventional cell.", "The remaining notes are on the crystal's structure and ground state.", "In our tests on oxides, the gap in r²SCAN with a U missed measured ones by 0.5 eV on average, and was about as often too wide as too narrow.", "r²SCAN+U+rVV10 can choose the wrong magnetic order, or give one to a crystal that really has none."], "caution": "Some of these results are doubtful; see the notes after them.", "values": {"refractive_index_at_long_wavelengths": 2.06, "electronic_permittivity": 4.23, "refractive_index_at_589_nm": 1.95, "refractive_index_at_589_nm_by_polarisation": {"at 24° from a": 1.76, "along b": 1.86, "at 27° from c": 2.2}, "birefringence_at_long_wavelengths": 0.701, "birefringence_at_589_nm": 0.442, "abbe_number": null, "onset_of_direct_absorption_at_1_per_μm_eV": 1.26, "onset_above_band_gap_eV": 0.1, "onset_of_direct_absorption_at_10_per_μm_eV": 1.28, "direct_absorption_at_589_nm_per_μm": 5.5, "efficiency_of_an_ideal_solar_cell_0.5_μm_thick_by_direct_absorption_percent": 18.0}, "structure": {"cell": {"a": 4.81, "b": 14.031, "c": 13.687, "beta": 93.44}, "sites": [["Fe", "4e", 0, 0.1142, 0.25], ["H", "8f", 0.1235, 0.1972, 0.7911], ["H", "8f", 0.1082, 0.4823, 0.8459], ["H", "8f", 0.183, 0.0608, 0.6974], ["C", "8f", 0.0337, 0.3212, 0.4826], ["C", "8f", 0.0581, 0.2459, 0.4167], ["C", "8f", 0.2046, 0.3251, 0.5683], ["O", "4e", 0, 0.8436, 0.25], ["O", "8f", 0.1064, 0.2298, 0.1565], ["O", "8f", 0.1797, 0.3831, 0.6378], ["O", "8f", 0.2138, 0.0064, 0.1818], ["Cl", "8f", 0.2271, 0.4042, 0.0395]], "relaxed_in": "r²SCAN+U+rVV10 (U = 2.5 eV on Fe)", "starting_structure": "a measured one from the Crystallography Open Database"}, "ground_state": {"method": "r²SCAN+U+rVV10", "program": "dft", "energy_above_hull_meV_per_atom": 200, "magnetic_order": "ferromagnetic", "kind_of_order_is_decided_in_this_method": false}, "notes_on_the_results": {"notes": ["Every transition is moved up by 0.45 eV, which makes the least direct gap 1.26 eV, as in HSE06. The band gap in HSE06 is 1.17 eV, and without phonons nothing is absorbed between the two.", "The transition across r²SCAN+U+rVV10's least direct gap, at a point near k = (0.31, 1, 0.4), is weak: its Kane energy 2|p|²/m is 0.16 eV, as a mean over polarisations. The first transition at that point whose mean Kane energy is 1 eV or more lies 1.83 eV higher. But absorption is strong just above that gap, so the transition across the least direct gap doesn't describe the edge.", "Some polarisation reaches 1 per μm at 1.26 eV, but from 1.57 to 1.91 eV none does, and only at 1.93 eV do they all. The first polarisation lies at 15° from c and the last at 6° from a, 85° apart. In between, the strongest absorption falls back to 0.00 per μm, at 1.68 eV.", "Up to 8 eV, the mean ε₂, smoothed, has 5 peaks, of which the lowest in energy and the most prominent are 4.1 at 1.4 eV, 0.76 at 2.1 eV, 4.2 at 3.0 eV and 3.6 at 5.5 eV.", "Light of 589 nm lies above the direct gap, so the index there is the real part of a complex one, which we haven't tested and which can change fast with the wavelength. The mean index rises by 0.2634 from 656 to 486 nm, for an Abbe number of 3.6, which doesn't count, since the crystal absorbs at or near those wavelengths.", "Sunlight (AM1.5G) offers 41.7 mA/cm² above the band gap of 1.17 eV, of which a film 500 nm thick on a mirror, with no reflection at its front, absorbs 22.9 by direct transitions. With only the radiative loss of a perfect absorber with that gap, a film's efficiency would be 18.0%.", "A weaker band lies below the main absorption, and the onset at 1 per μm may be either's.", "The remaining notes are on the crystal's structure and ground state.", "Its volume ends 6% smaller than in the measured structure from which it began. The calculation leaves out thermal and zero-point expansion.", "The magnetic order is undecided, since the lowest states are too close to rank with confidence."]}, "run_times": {"this_property": ["HSE06 single point with band energies (44 atoms, 20 k-points, bands at 5 k-points, spin-polarised): 2.4 min on 16 vCPUs (AMD EPYC).", "PBEsol+U single point, 2 runs (44 atoms, 9 k-points, spin-polarised): 16 to 19 s each on 4 vCPUs (AMD EPYC).", "PBEsol+U search for the lowest filling of the orbitals (44 atoms, 9 k-points, spin-polarised, light settings): 65 s on 4 vCPUs (AMD EPYC).", "HSE06 single point with band energies (44 atoms, 20 k-points, bands at 5 k-points, spin-polarised): 7.8 min on 32 vCPUs (AMD EPYC).", "r²SCAN+U+rVV10 single point with independent-particle optics, 2 runs (44 atoms, 96 k-points, spin-polarised): 2.2 min (1 k-point for the optics, 64 empty bands) and 30 min (120 empty bands) on 16 vCPUs (AMD EPYC).", "Together these used 13 vCPU-hours."]}}